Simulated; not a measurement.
{"material": "amorphous Hf₂Si₂O₅N₂", "defect": "Pb in place of Hf", "method": "These results are calculated by density functional theory, in the hybrid HSE06 unless a key names another functional. The film is modelled by 6 periodic cells, with no surface, which were chosen from 12 for a low energy, a wide gap and few dangling bonds. First the learned potential PET-MAD-S 1.6 quenched them from the melt at about 70 K/ps, with springs to keep hot anions from pairing. r²SCAN then aged each by keeping whichever of over 100 local disturbances lowered it, and r²SCAN+rVV10 relaxed it to zero stress. Plain r²SCAN then relaxed its atoms once more. Each site is a random Hf atom of a cell. The film only relaxes about the defect, and isn't melted or annealed with it, so an impurity that was there during growth may be bonded otherwise. Our plane-wave PAW DFT code relaxed each charge at fixed volume and spin, first in r²SCAN (500 eV) from distorted starts and from the neighbouring charges' structures, and then in HSE06 (450 eV) from the best of those, at Γ. Spin–orbit coupling and zero-point motion are left out. Charged cells have Kumagai and Oba's correction, and vertical levels that of Gake et al., both in our own code, with the film's dielectric constants from perturbation theory in r²SCAN, at Γ in one to three of its cells.", "known_error": "In our tests, mostly on vacancies, H and main-group guests in oxides and nitrides, a site's thermodynamic level in HSE06 moved by 0.05 eV in VASP at the same structures (root mean square), by 0.2 in a cell four times as large, and by 0.2 with 60% more starts, which moved a mean of six sites by 0.1. Most hardly moved, and a few by 1 eV or more. Those starts moved HSE06's vertical levels by 0.4 eV, and formation energies in both HSE06 and r²SCAN by 0.2, apart from two sites in Si₃N₄. Where we compared them, HSE06's gaps of such cells lay from about 1.5 eV under measured ones (SiO₂ and AlN) to about 1 over (Nb₂O₅), so whether a level near an edge is in a real film's gap isn't settled.", "check_against_measurements": "We found no measured level of an identified defect in an amorphous nitride. In HSE06, eleven vertical levels in amorphous oxides were 0.9 eV from measured absorption, photoemission and detrapping energies (root mean square), which misses our bar of 0.6, though an absorption also has the attraction that these leave out. The error in a change was 1.2 eV, against 2.1 for predicting none. HSE06's thermodynamic levels in two silicate glasses failed against redox potentials in melts: under 80% of pairs were in order, and changes were worse than predicting none. A melt compensates each charge and these cells don't, and the errors follow the defect's charge, by about 1 eV for each unit.", "definitions": "A level is the Fermi level at which two relaxed charges are equal in energy, whatever barrier lies between them. A vertical level keeps the atoms of its first charge, and has no attraction between electron and hole. Each method's edges are its own highest filled and lowest empty levels of the same cell with nothing added. They can be tail states, and they and the film's own traps can lie on the miscoordinated atoms that a fast quench leaves. U is the level at which a charge gains an electron less that at which it loses one. It is given only at sites where every carrier is on or beside the defect, and the spin on the Pb changes in both steps with no bond between anions made or broken, so its mean needn't be the difference of the mean levels. A carrier counts as spread if under about half of it lies in a sphere of 15 atoms' volume. So small a cell can't hold a shallow, hydrogen-like state. A state with no unpaired electron is spin-restricted. Each method has its own state of each charge, which is the lowest that it found, except that one with a spread carrier has to be 0.7 eV lower to count, and one with a carrier trapped elsewhere 0.5 eV. Charges that weren't tried can be lower, as the film itself can trap further carriers. A bond is any contact within 0.45 Å of the covalent radii's sum that no third atom bridges at over 80°. Formation energies have the Fermi level at the method's own valence edge, and exchange atoms with fcc Pb and hcp Hf. They leave out what the glass itself gained, where undoing the defect shows a gain. If the Pb held all the change, its formal valence would be the charge plus 4. An atom's spin or share is that in its Voronoi cell.", "charges_tried": ["+1", "0", "−1", "−2"], "site": "4 of 6", "place_angstrom": [10.52, 0.1, 3.29], "bonds_of_the_Hf_that_was_there_in_r2scan": "O at 1.90, O at 1.95, O at 2.10, O at 2.12, O at 2.17 Å", "the_host_cells_atoms_by_number_of_bonds_in_r2scan": {"Hf": {"5": 7, "6": 10, "7": 2, "9": 1}, "N": {"3": 12, "4": 8}, "O": {"2": 21, "3": 29}, "Si": {"4": 19, "5": 1}}, "structure_before_relaxing_made_from_the_r2scan_host": {"lattice_angstrom": [[10.876, -0.064, -0.208], [-0.064, 11.077, -0.252], [-0.207, -0.256, 11.695]], "positions_angstrom": {"Hf1": [4.78, 10.76, 4.33], "Hf2": [4.6, 4.97, 7.13], "Hf3": [8.33, 6.34, 6.22], "Hf4": [5.16, 3.08, 9.85], "Hf5": [0.09, 10.51, 6.63], "Hf6": [8.18, 7.62, 2.85], "Hf7": [7.34, 10.61, 2.22], "Hf8": [6.65, -0.38, 10.93], "Hf9": [1.3, 1.28, 0.93], "Hf10": [2.22, 3.99, 10.44], "Hf11": [4.92, 8.63, 1.07], "Hf12": [3.78, 6.69, 9.64], "Hf13": [10.32, 2.46, 8.62], "Hf14": [0.69, 7.73, 10.58], "Hf15": [7.01, 2.77, 0.82], "Hf16": [1.5, 6.82, 6.31], "Hf17": [8.03, 11.08, 7.68], "Hf18": [4.77, 5.28, 1.6], "Hf19": [4.99, 7.99, 6.64], "N20": [1.23, 8.74, 6.93], "N21": [5.94, 4.15, 11.49], "N22": [5.22, 6.91, -0.14], "N23": [10.38, 5.94, 6.03], "N24": [1.42, 2.44, 9.31], "N25": [2.34, 0.2, 10.92], "N26": [2.92, 3.88, 3.04], "N27": [2.6, 6.42, 4.58], "N28": [2.5, 8.68, 9.62], "N29": [9.64, 3.83, 10.02], "N30": [3.97, 4.68, 9.17], "N31": [8.99, 10.16, 6.06], "N32": [3.35, 6.75, 7.4], "N33": [7.63, 6.15, 10.36], "N34": [4.21, 8.77, 4.86], "N35": [0.73, 7.76, 0.91], "N36": [2.93, 9.2, 0.6], "N37": [7.1, 5.98, 1.68], "N38": [9.95, 5.52, 0.33], "N39": [0.99, 3.45, 0.55], "O40": [4.41, 1.54, 3.95], "O41": [8.0, 5.79, 4.16], "O42": [3.06, 1.56, 1.74], "O43": [8.05, 7.36, 7.91], "O44": [10.43, 0.84, 11.08], "O45": [8.97, 2.98, 0.71], "O46": [1.92, 6.05, 10.22], "O47": [5.91, 6.26, 6.28], "O48": [10.16, 6.56, 9.58], "O49": [6.83, 10.48, 4.31], "O50": [2.95, 5.06, 0.72], "O51": [0.26, 1.72, 2.59], "O52": [1.83, -0.13, 8.32], "O53": [3.73, 4.13, 5.65], "O54": [3.91, 1.2, 8.81], "O55": [4.19, 7.27, 2.45], "O56": [6.6, 0.81, 1.16], "O57": [8.64, 1.17, 3.49], "O58": [5.48, 5.11, 3.51], "O59": [5.2, 10.19, 2.43], "O60": [0.64, 0.15, 5.17], "O61": [4.99, 0.52, 6.43], "O62": [2.11, 8.69, 3.16], "O63": [3.95, 9.69, 7.68], "O64": [9.67, 3.47, 4.57], "O65": [7.55, 3.47, 2.97], "O66": [4.72, 9.78, 11.01], "O67": [9.97, 7.06, 2.67], "O68": [0.77, 10.41, 1.72], "O69": [10.16, 0.51, 8.09], "O70": [6.14, -0.03, 8.81], "O71": [5.58, 7.3, 8.75], "O72": [7.81, 8.03, 4.84], "O73": [7.32, 2.53, 5.41], "O74": [7.0, 8.71, 1.55], "O75": [5.14, 3.16, 1.84], "O76": [10.6, 3.35, 6.96], "O77": [6.58, 9.43, 6.66], "O78": [10.43, 9.32, 10.37], "O79": [1.26, 4.31, 5.27], "O80": [3.6, 2.69, 10.92], "O81": [8.03, 4.54, 6.93], "O82": [9.02, 9.62, 2.91], "O83": [6.49, 1.7, 10.66], "O84": [7.12, 8.82, 10.09], "O85": [5.87, 3.34, 7.69], "O86": [8.47, -0.17, 9.84], "O87": [0.91, 5.44, 2.44], "O88": [8.6, 10.68, 0.28], "O89": [8.11, 2.01, 7.83], "Si90": [10.18, 3.81, 0.02], "Si91": [-0.07, 6.49, 1.67], "Si92": [9.51, 10.56, 10.77], "Si93": [2.67, 4.69, 4.55], "Si94": [1.86, 4.35, 1.74], "Si95": [8.36, 2.63, 4.15], "Si96": [4.78, 0.11, 7.95], "Si97": [7.03, 5.05, 3.13], "Si98": [7.62, 9.53, 5.4], "Si99": [3.04, 9.82, 10.88], "Si100": [2.33, 9.36, 8.07], "Si101": [9.25, 5.5, 10.38], "Si102": [1.62, 9.0, 1.64], "Si103": [3.32, 7.76, 3.81], "Si104": [7.16, 7.45, 9.27], "Si105": [10.62, 4.28, 5.64], "Si106": [7.31, 3.11, 6.94], "Si107": [6.72, 6.01, -0.08], "Si108": [2.34, 1.04, 9.47], "Si109": [3.94, 2.45, 2.72], "Pb110": [10.52, 0.1, 3.29]}}, "gap_in_hse06_ev": 4.31, "gap_in_r2scan_ev": 3.32, "levels": [{"charges": "+1/0", "above_valence_edge_in_hse06_ev": 0.36, "below_conduction_edge_in_hse06_ev": 3.95, "above_valence_edge_in_r2scan_ev": 0.2}, {"charges": "0/−1", "above_valence_edge_in_hse06_ev": 1.93, "below_conduction_edge_in_hse06_ev": 2.38, "above_valence_edge_in_r2scan_ev": 1.21}, {"charges": "−1/−2", "above_valence_edge_in_hse06_ev": 1.27, "below_conduction_edge_in_hse06_ev": 3.04, "above_valence_edge_in_r2scan_ev": 0.67}, {"charges": "0/−2", "above_valence_edge_in_hse06_ev": 1.6, "below_conduction_edge_in_hse06_ev": 2.71, "above_valence_edge_in_r2scan_ev": 0.94}], "vertical_levels": [{"from_charge": "+1", "to_charge": "0", "above_valence_edge_in_hse06_ev": 1.67, "below_conduction_edge_in_hse06_ev": 2.64}, {"from_charge": "0", "to_charge": "−1", "above_valence_edge_in_hse06_ev": 3.45, "below_conduction_edge_in_hse06_ev": 0.86}, {"from_charge": "−1", "to_charge": "0", "above_valence_edge_in_hse06_ev": 0.18, "below_conduction_edge_in_hse06_ev": 4.13}, {"from_charge": "−1", "to_charge": "−2", "above_valence_edge_in_hse06_ev": 2.68, "below_conduction_edge_in_hse06_ev": 1.63}], "u_by_charge_in_hse06_ev": {"−1": -0.67}, "states_in_hse06": [{"charge": "+1", "unpaired_electrons": 1, "carriers": "on or beside the defect", "lowest_of_the_charges_tried_at_fermi_levels": "below 0.36 eV", "formation_energy_in_r2scan_ev": 8.21, "correction_included_in_hse06_ev": 0.03, "bonds_of_the_added_Pb": "O at 2.13, O at 2.24, O at 2.31, O at 2.32, O at 2.52 Å", "new_bonds_between_anions": ["N39–O51 at 1.46 Å"], "atoms_with_most_spin": [{"atom": "O60", "spin": 0.29, "from_the_added_atom_angstrom": 2.1, "bonds": "Hf at 1.93, Pb at 2.13 Å"}, {"atom": "Pb110", "spin": 0.28}, {"atom": "O82", "spin": 0.11, "from_the_added_atom_angstrom": 2.2, "bonds": "Hf at 2.05, Hf at 2.14, Pb at 2.24 Å"}, {"atom": "O57", "spin": 0.1, "from_the_added_atom_angstrom": 2.3, "bonds": "Si at 1.62, Hf at 2.25, Pb at 2.32 Å"}], "other_minima": [{"uncorrected_energy_over_this_in_hse06_ev": -0.46, "unpaired_electrons": 1, "carriers": "some trapped elsewhere in the film"}, {"uncorrected_energy_over_this_in_hse06_ev": 0.39, "unpaired_electrons": 1}], "unpaired_electrons_tried_in_either_method": [1], "starts": {"HSE06": 4, "r²SCAN": 17}, "largest_force_ev_per_angstrom": 0.018, "relaxed_positions_of_atoms_that_moved_over_0.15_angstrom": {"Hf9": [1.43, 1.07, 0.72], "Hf10": [2.38, 4.04, 10.27], "Hf15": [6.86, 2.7, 0.86], "N25": [2.48, 0.18, 10.83], "N31": [9.02, 10.28, 5.96], "N39": [0.64, 3.14, 1.14], "O45": [8.8, 2.92, 0.8], "O50": [2.76, 4.78, 0.68], "O51": [0.33, 2.15, 2.16], "O57": [8.45, 1.25, 3.41], "O60": [0.88, 0.31, 5.32], "O68": [0.86, 10.5, 1.63], "Si90": [10.0, 3.75, 0.17], "Si94": [1.77, 4.26, 1.88]}}, {"charge": "0", "unpaired_electrons": 0, "lowest_of_the_charges_tried_at_fermi_levels": "above 0.36 eV and below 1.60 eV", "formation_energy_in_r2scan_ev": 8.4, "bonds_of_the_added_Pb": "O at 1.98, O at 2.04, O at 2.09, O at 2.22, O at 2.32 Å", "other_minima": [{"uncorrected_energy_over_this_in_hse06_ev": 0.12, "unpaired_electrons": 0, "carriers": "some trapped elsewhere in the film"}, {"uncorrected_energy_over_this_in_hse06_ev": 0.14, "unpaired_electrons": 0}], "unpaired_electrons_tried_in_either_method": [0], "starts": {"HSE06": 4, "r²SCAN": 17}, "largest_force_ev_per_angstrom": 0.01, "relaxed_positions_of_atoms_that_moved_over_0.15_angstrom": {"O68": [0.86, 10.43, 1.6]}}, {"charge": "−1", "unpaired_electrons": 1, "carriers": "on or beside the defect", "formation_energy_in_r2scan_ev": 9.61, "correction_included_in_hse06_ev": 0.2, "bonds_of_the_added_Pb": "O at 2.05, O at 2.14, O at 2.36, O at 2.45 Å", "atoms_with_most_spin": [{"atom": "Pb110", "spin": 0.29}, {"atom": "O51", "spin": 0.27, "from_the_added_atom_angstrom": 2.0, "bonds": "Hf at 2.02, Pb at 2.05 Å"}, {"atom": "O60", "spin": 0.2, "from_the_added_atom_angstrom": 2.1, "bonds": "Hf at 1.91, Pb at 2.14 Å"}], "unpaired_electrons_tried_in_either_method": [1], "starts": {"HSE06": 2, "r²SCAN": 18}, "largest_force_ev_per_angstrom": 0.015, "relaxed_positions_of_atoms_that_moved_over_0.15_angstrom": {"Hf19": [5.19, 8.05, 6.61], "O49": [6.7, 10.65, 4.38], "O51": [0.37, 1.9, 2.56], "O57": [8.45, 1.22, 3.46], "O60": [1.03, 0.32, 5.46], "O67": [9.89, 7.17, 2.6], "O68": [0.91, 10.47, 1.58], "O72": [7.62, 7.95, 4.94], "O77": [6.71, 9.53, 6.57], "O82": [8.6, 9.53, 3.46], "Si98": [7.78, 9.59, 5.12], "Pb110": [10.69, 0.22, 3.48]}}, {"charge": "−2", "unpaired_electrons": 0, "carriers": "on or beside the defect", "lowest_of_the_charges_tried_at_fermi_levels": "above 1.60 eV", "formation_energy_in_r2scan_ev": 10.28, "correction_included_in_hse06_ev": 0.56, "bonds_of_the_added_Pb": "O at 2.20, O at 2.38, O at 2.47 Å", "other_minima": [{"uncorrected_energy_over_this_in_hse06_ev": 0.29, "unpaired_electrons": 0}, {"uncorrected_energy_over_this_in_hse06_ev": 0.39, "unpaired_electrons": 0}], "unpaired_electrons_tried_in_either_method": [0, 2], "starts": {"HSE06": 3, "r²SCAN": 18}, "largest_force_ev_per_angstrom": 0.043, "relaxed_positions_of_atoms_that_moved_over_0.15_angstrom": {"Hf9": [1.47, 1.28, 0.8], "Hf18": [4.64, 5.21, 1.66], "N26": [3.06, 3.94, 3.04], "N29": [9.54, 3.86, 9.91], "N39": [0.95, 3.45, 0.26], "O42": [3.26, 1.59, 1.62], "O44": [10.43, 0.74, 11.25], "O50": [2.9, 4.77, 0.77], "O51": [0.99, 2.5, 2.47], "O53": [3.56, 4.19, 5.74], "O57": [8.25, 1.3, 3.39], "O60": [1.03, 0.36, 5.54], "O65": [7.55, 3.63, 2.91], "O68": [0.97, 10.59, 1.62], "O73": [7.13, 2.71, 5.37], "O79": [1.16, 4.22, 5.03], "O80": [3.59, 2.61, 10.79], "O82": [8.9, 9.54, 2.97], "O87": [0.88, 5.28, 2.37], "Si94": [1.67, 3.95, 1.84], "Si95": [8.17, 2.71, 4.12], "Pb110": [10.78, 0.69, 3.48]}}]}